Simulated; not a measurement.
{"series": "Core levels after adsorption of SF4 on the metals, nitrides and oxides that meet in selective deposition", "what_changes": "the surface", "about": "These values are gathered from the members' own records, and the series may have further members that aren't given here. A pair of members is compared in the methods that have both. The methods disagree on it if two put it in opposite orders, each by more than any stated margin, and it's otherwise too close to tell if one is within that margin. Signs are counted likewise. A percentage is null where the mean size is within the margin. Agreement between methods doesn't show that they're right.", "quantities": [{"quantity": "S 2p3/2 binding energy from the Fermi level, in eV", "methods_and_checks": ["Plane-wave PAW DFT in VASP 6.6.1, as the difference of total energies with and without a core hole, corrected on a surface for the hole's periodic images. Each functional takes the same structure, which r²SCAN+rVV10 in our DFT code relaxed, mostly from a learned potential's proposal. Each element's binding energies are tied to one measured line, so the functionals' agreement on their size shows little, and it's their changes between members that test them. The runs have a frozen core, and on our test molecules r²SCAN's 2p shifts of Al, Si, P and S were on average 6 to 7% larger than all-electron PySCF's, by up to 0.6 eV, and some metals' were off by as large a share or more. A small shift whose initial- and final-state parts nearly cancel can be off by a larger one. A member with unlike atoms of an element gives the sort that its note names. Unless the quantity names an element, that atom can be of another element from one member to the next, as the one that binds comes first. Outside metals each face has its own zero, its vacuum level, so a change of binding energy between faces includes that of their potentials, and spectra wouldn't show it as it stands. Members can differ in their site and coverage, and their own records have the known errors."], "members": [{"member": "bare Cu(111)", "note": "2p3/2 of S in SF4, bonded to 4 F, and to Cu of the surface; its sort is unchecked against measurements", "r²SCAN": 167.87, "RPBE": 167.68, "PBEsol": 167.68}, {"member": "bare Ru(0001)", "note": "2p3/2 of S in SF4, bonded to 4 F, and to 2 Ru of the surface; its sort is unchecked against measurements", "r²SCAN": 166.39, "RPBE": 166.27, "PBEsol": 166.26}, {"member": "Ru(0001), with a quarter layer of O in hcp hollows (2×2)", "note": "2p3/2 of S in SF4, bonded to 4 F, and to 2 Ru of the surface; its sort is unchecked against measurements", "r²SCAN": 166.71, "RPBE": 166.57, "PBEsol": 166.55}], "agreement": {"margin": 0.1, "all methods": {"on_each_member's_sign": {"agree": 3, "disagree": 0}, "on_each_pair's_order": {"agree": 3, "disagree": 0}}, "RPBE against r²SCAN": {"on_each_member's_sign": {"agree": 3, "disagree": 0}, "on_each_pair's_order": {"agree": 3, "disagree": 0}, "mean_difference": -0.15, "mean_absolute_difference_as_percent_of_the_mean_size": 0.1, "mean_absolute_difference_in_changes_between_members_as_percent_of_their_mean_size": 4.7}, "PBEsol against r²SCAN": {"on_each_member's_sign": {"agree": 3, "disagree": 0}, "on_each_pair's_order": {"agree": 3, "disagree": 0}, "mean_difference": -0.16, "mean_absolute_difference_as_percent_of_the_mean_size": 0.1, "mean_absolute_difference_in_changes_between_members_as_percent_of_their_mean_size": 4.1}}}, {"quantity": "shift from free SF4's S bonded to 4 F, in eV", "methods_and_checks": ["Plane-wave PAW DFT in VASP 6.6.1, as the difference of total energies with and without a core hole, corrected on a surface for the hole's periodic images. Each functional takes the same structure, which r²SCAN+rVV10 in our DFT code relaxed, mostly from a learned potential's proposal. Each element's binding energies are tied to one measured line, so the functionals' agreement on their size shows little, and it's their changes between members that test them. The runs have a frozen core, and on our test molecules r²SCAN's 2p shifts of Al, Si, P and S were on average 6 to 7% larger than all-electron PySCF's, by up to 0.6 eV, and some metals' were off by as large a share or more. A small shift whose initial- and final-state parts nearly cancel can be off by a larger one. A member with unlike atoms of an element gives the sort that its note names. Unless the quantity names an element, that atom can be of another element from one member to the next, as the one that binds comes first. Outside metals each face has its own zero, its vacuum level, so a change of binding energy between faces includes that of their potentials, and spectra wouldn't show it as it stands. Members can differ in their site and coverage, and their own records have the known errors."], "members": [{"member": "bare Cu(111)", "note": "2p3/2 of S in SF4, bonded to 4 F, and to Cu of the surface; counted from free SF4's S bonded to 4 F; its sort is unchecked against measurements", "r²SCAN": -4.68, "RPBE": -4.71, "PBEsol": -4.45}, {"member": "bare Ru(0001)", "note": "2p3/2 of S in SF4, bonded to 4 F, and to 2 Ru of the surface; counted from free SF4's S bonded to 4 F; its sort is unchecked against measurements", "r²SCAN": -5.97, "RPBE": -5.86, "PBEsol": -5.61}, {"member": "Ru(0001), with a quarter layer of O in hcp hollows (2×2)", "note": "2p3/2 of S in SF4, bonded to 4 F, and to 2 Ru of the surface; counted from free SF4's S bonded to 4 F; its sort is unchecked against measurements", "r²SCAN": -5.48, "RPBE": -5.41, "PBEsol": -5.19}, {"member": "hydroxylated monoclinic HfO₂(-111), with 2.3 terminal OH and 2.3 bridging OH per nm²", "note": "2p3/2 of S in SF4, bonded to 3 F, and to O of the surface; counted from free SF4's S bonded to 4 F; its own record has a doubt; its sort is unchecked against measurements. Its energy was slow to settle, probably as electrons drifted into a level that the hole pulls down, so every functional's value may include some or all of that transfer.", "r²SCAN": -2.2, "HSE06": -1.95, "PBEsol": -2.25}], "agreement": {"margin": 0.1, "all methods": {"on_each_member's_sign": {"agree": 4, "disagree": 0}, "on_each_pair's_order": {"agree": 6, "disagree": 0}}, "PBEsol against r²SCAN": {"on_each_member's_sign": {"agree": 4, "disagree": 0}, "on_each_pair's_order": {"agree": 6, "disagree": 0}, "mean_difference": 0.207, "mean_absolute_difference_as_percent_of_the_mean_size": 5.1, "mean_absolute_difference_in_changes_between_members_as_percent_of_their_mean_size": 10.7}, "RPBE against r²SCAN": {"on_each_member's_sign": {"agree": 3, "disagree": 0}, "on_each_pair's_order": {"agree": 3, "disagree": 0}, "mean_difference": 0.05, "mean_absolute_difference_as_percent_of_the_mean_size": 1.3, "mean_absolute_difference_in_changes_between_members_as_percent_of_their_mean_size": 10.9}}}, {"quantity": "F 1s binding energy from the Fermi level, in eV", "methods_and_checks": ["Plane-wave PAW DFT in VASP 6.6.1, as the difference of total energies with and without a core hole, corrected on a surface for the hole's periodic images. Each functional takes the same structure, which r²SCAN+rVV10 in our DFT code relaxed, mostly from a learned potential's proposal. Each element's binding energies are tied to one measured line, so the functionals' agreement on their size shows little, and it's their changes between members that test them. The runs have a frozen core, and on our test molecules r²SCAN's 2p shifts of Al, Si, P and S were on average 6 to 7% larger than all-electron PySCF's, by up to 0.6 eV, and some metals' were off by as large a share or more. A small shift whose initial- and final-state parts nearly cancel can be off by a larger one. A member with unlike atoms of an element gives the sort that its note names. Unless the quantity names an element, that atom can be of another element from one member to the next, as the one that binds comes first. Outside metals each face has its own zero, its vacuum level, so a change of binding energy between faces includes that of their potentials, and spectra wouldn't show it as it stands. Members can differ in their site and coverage, and their own records have the known errors."], "members": [{"member": "bare Cu(111)", "note": "1s of F in SF4, bonded to S; the mean of 2 at 685.01 and 2 at 686.51 in r²SCAN; its sort is unchecked against measurements", "r²SCAN": 685.76, "RPBE": 685.64, "PBEsol": 685.69}, {"member": "bare Ru(0001)", "note": "1s of F in SF4, bonded to S, and to Ru of the surface; its sort is unchecked against measurements", "r²SCAN": 683.82, "RPBE": 683.77, "PBEsol": 683.87}, {"member": "Ru(0001), with a quarter layer of O in hcp hollows (2×2)", "note": "1s of F in SF4, bonded to S, and to Ru of the surface; its sort is unchecked against measurements", "r²SCAN": 683.88, "RPBE": 683.83, "PBEsol": 683.93}], "agreement": {"margin": 0.1, "all methods": {"on_each_member's_sign": {"agree": 3, "disagree": 0}, "on_each_pair's_order": {"agree": 2, "disagree": 0, "too_close_to_tell": 1}}, "RPBE against r²SCAN": {"on_each_member's_sign": {"agree": 3, "disagree": 0}, "on_each_pair's_order": {"agree": 2, "disagree": 0, "too_close_to_tell": 1}, "mean_difference": -0.0733, "mean_absolute_difference_as_percent_of_the_mean_size": 0.0, "mean_absolute_difference_in_changes_between_members_as_percent_of_their_mean_size": 3.6}, "PBEsol against r²SCAN": {"on_each_member's_sign": {"agree": 3, "disagree": 0}, "on_each_pair's_order": {"agree": 2, "disagree": 0, "too_close_to_tell": 1}, "mean_difference": 0.01, "mean_absolute_difference_as_percent_of_the_mean_size": 0.0, "mean_absolute_difference_in_changes_between_members_as_percent_of_their_mean_size": 6.2}}}, {"quantity": "shift from free SF4's F bonded to S, in eV", "methods_and_checks": ["Plane-wave PAW DFT in VASP 6.6.1, as the difference of total energies with and without a core hole, corrected on a surface for the hole's periodic images. Each functional takes the same structure, which r²SCAN+rVV10 in our DFT code relaxed, mostly from a learned potential's proposal. Each element's binding energies are tied to one measured line, so the functionals' agreement on their size shows little, and it's their changes between members that test them. The runs have a frozen core, and on our test molecules r²SCAN's 2p shifts of Al, Si, P and S were on average 6 to 7% larger than all-electron PySCF's, by up to 0.6 eV, and some metals' were off by as large a share or more. A small shift whose initial- and final-state parts nearly cancel can be off by a larger one. A member with unlike atoms of an element gives the sort that its note names. Unless the quantity names an element, that atom can be of another element from one member to the next, as the one that binds comes first. Outside metals each face has its own zero, its vacuum level, so a change of binding energy between faces includes that of their potentials, and spectra wouldn't show it as it stands. Members can differ in their site and coverage, and their own records have the known errors."], "members": [{"member": "bare Cu(111)", "note": "1s of F in SF4, bonded to S; the mean of 2 at -2.94 and 2 at -3.71 in r²SCAN; counted from free SF4's F bonded to S (the mean of 2 such atoms, at 692.80 eV in r²SCAN) and free SF4's F bonded to S (the mean of 2 such atoms, at 695.08 eV in r²SCAN); its sort is unchecked against measurements", "r²SCAN": -3.33, "RPBE": -3.46, "PBEsol": -3.28}, {"member": "bare Ru(0001)", "note": "1s of F in SF4, bonded to S, and to Ru of the surface; counted from free SF4's F bonded to S (the mean of 2 such atoms, at 692.80 eV in r²SCAN); its sort is unchecked against measurements", "r²SCAN": -3.93, "RPBE": -3.99, "PBEsol": -3.77}, {"member": "Ru(0001), with a quarter layer of O in hcp hollows (2×2)", "note": "1s of F in SF4, bonded to S, and to Ru of the surface; counted from free SF4's F bonded to S (the mean of 2 such atoms, at 692.80 eV in r²SCAN); its sort is unchecked against measurements", "r²SCAN": -3.71, "RPBE": -3.77, "PBEsol": -3.58}, {"member": "hydroxylated monoclinic HfO₂(-111), with 2.3 terminal OH and 2.3 bridging OH per nm²", "note": "1s of F in SF4, bonded to Hf of the surface; counted from free SF4's F bonded to S (the one at 692.80 eV in r²SCAN, 1.66 Å from its heavy neighbour); its own record has a doubt; its sort is unchecked against measurements", "r²SCAN": -3.36, "HSE06": -3.39, "PBEsol": -3.35}], "agreement": {"margin": 0.1, "all methods": {"on_each_member's_sign": {"agree": 4, "disagree": 0}, "on_each_pair's_order": {"agree": 5, "disagree": 0, "too_close_to_tell": 1}}, "PBEsol against r²SCAN": {"on_each_member's_sign": {"agree": 4, "disagree": 0}, "on_each_pair's_order": {"agree": 5, "disagree": 0, "too_close_to_tell": 1}, "mean_difference": 0.0875, "mean_absolute_difference_as_percent_of_the_mean_size": 2.4, "mean_absolute_difference_in_changes_between_members_as_percent_of_their_mean_size": 24.7}, "RPBE against r²SCAN": {"on_each_member's_sign": {"agree": 3, "disagree": 0}, "on_each_pair's_order": {"agree": 3, "disagree": 0}, "mean_difference": -0.0833, "mean_absolute_difference_as_percent_of_the_mean_size": 2.3, "mean_absolute_difference_in_changes_between_members_as_percent_of_their_mean_size": 11.7}}}, {"quantity": "shift from the substrate's own line, of a surface atom that the species has changed, in eV", "methods_and_checks": ["Plane-wave PAW DFT in VASP 6.6.1, as the difference of total energies with and without a core hole, corrected on a surface for the hole's periodic images. Each functional takes the same structure, which r²SCAN+rVV10 in our DFT code relaxed, mostly from a learned potential's proposal. Each element's binding energies are tied to one measured line, so the functionals' agreement on their size shows little, and it's their changes between members that test them. The runs have a frozen core, and on our test molecules r²SCAN's 2p shifts of Al, Si, P and S were on average 6 to 7% larger than all-electron PySCF's, by up to 0.6 eV, and some metals' were off by as large a share or more. A small shift whose initial- and final-state parts nearly cancel can be off by a larger one. A member with unlike atoms of an element gives the sort that its note names. Unless the quantity names an element, that atom can be of another element from one member to the next, as the one that binds comes first. Outside metals each face has its own zero, its vacuum level, so a change of binding energy between faces includes that of their potentials, and spectra wouldn't show it as it stands. Members can differ in their site and coverage, and their own records have the known errors."], "members": [{"member": "bare Cu(111)", "note": "2p3/2 of surface Cu bonded to 9 Cu, and to S of the species; its sort is unchecked against measurements", "r²SCAN": 0.21, "RPBE": 0.2, "PBEsol": 0.2}, {"member": "bare Ru(0001)", "note": "3d5/2 of surface Ru bonded to 9 Ru, and to F of the species; its sort is unchecked against measurements", "r²SCAN": -0.2, "RPBE": -0.2, "PBEsol": -0.17}, {"member": "Ru(0001), with a quarter layer of O in hcp hollows (2×2)", "note": "3d5/2 of surface Ru bonded to 9 Ru, and to F of the species; its sort is unchecked against measurements", "r²SCAN": -0.43, "RPBE": -0.4, "PBEsol": -0.37}, {"member": "hydroxylated monoclinic HfO₂(-111), with 2.3 terminal OH and 2.3 bridging OH per nm²", "note": "4f7/2 of surface Hf bonded to 6 O, and to F of the species; its own record has a doubt; its sort is unchecked against measurements", "r²SCAN": 0.18, "HSE06": 0.19, "PBEsol": 0.17}], "agreement": {"margin": 0.1, "all methods": {"on_each_member's_sign": {"agree": 4, "disagree": 0}, "on_each_pair's_order": {"agree": 5, "disagree": 0, "too_close_to_tell": 1}}, "PBEsol against r²SCAN": {"on_each_member's_sign": {"agree": 4, "disagree": 0}, "on_each_pair's_order": {"agree": 5, "disagree": 0, "too_close_to_tell": 1}, "mean_difference": 0.0175, "mean_absolute_difference_as_percent_of_the_mean_size": 10.8, "mean_absolute_difference_in_changes_between_members_as_percent_of_their_mean_size": 10.9}, "RPBE against r²SCAN": {"on_each_member's_sign": {"agree": 3, "disagree": 0}, "on_each_pair's_order": {"agree": 3, "disagree": 0}, "mean_difference": 0.00667, "mean_absolute_difference_as_percent_of_the_mean_size": 4.8, "mean_absolute_difference_in_changes_between_members_as_percent_of_their_mean_size": 6.2}}}]}